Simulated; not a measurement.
{"film": "amorphous In–Ga–Zn oxide (In:Ga:Zn = 3:1:2)", "defect": "a proton", "series": "Protons in whole cells of amorphous In–Ga–Zn oxides, from film to film", "method": "Plane-wave PAW DFT in our DFT code, at the one k-point (¼, ¼, ¼) and at the film's own fixed lattice. r²SCAN found the structures, with the middle of a smooth cutoff at 330 eV in the searches and then at 540 eV. HSE06, DD-PBE0 and HISS are single points at those structures, at 510 eV. DD-PBE0 has 1/ε∞ = 0.26 of exact exchange, by the film's calculated ε∞, and HISS is a double range-separated hybrid. An even number of electrons was relaxed without spin, and then tested for a lower magnetic state in r²SCAN, but not in the hybrids. \"HSE06, relaxed\" has each structure converged again in HSE06. The search alone was at the k-point (½, ½, ½). A site is named by the metals about its O in the perfect film. The proton was relaxed from three starts on every O, and from more on the lower ones, with no anneal of the film. The hydride was relaxed in holes throughout the cell, and again about the lowest. A minimum or a hop wasn't kept if its atoms that move over 0.5 Å are 20 or more, and form a chain across the cell, and so join their own images. A glass can relax for good when it's disturbed. So at low or limiting minima the defect was undone and the film relaxed, and any gain of over 0.05 eV was added back there, and at each minimum that is nearer to that film than to the first. That test can miss a gain, so a low site may still owe some of its depth to one. It can also find a gain that a form hadn't taken, which puts that form too high. At −1, H was also searched throughout the cell as a hydroxyl beside two electrons that metals trap, mostly by drawing two metals together as the O between them made way. That search was at (¼, ¼, ¼), and passed over any form whose undoing left the glass itself lower. Each such form has its own correction for images. It had no hops, so how fast it arises is unknown. The table's energies are r²SCAN single points at 540 eV on the search's structures. An O's lowest minimum may also be one that the search for hops came upon, and the low sites were searched hardest. The cell's lowest were relaxed again at 540 eV. A linear fit of ours, of the hybrids' energies to interatomic distances, then picked any further minima of charge +1 that a hybrid might put under the lowest, and up to three of those were converged too. One was passed over if it lay in another relaxed film, or if its own or a neighbour's undoing showed a gain in r²SCAN, or by that fit one of over half its depth in a hybrid. No value is the fit's. A formation energy has the Fermi level at the same method's conduction edge, with the atoms at rest, counts O from ½O₂ and H from ½H₂, and has Kumagai and Oba's correction for a charge's images, as the mean over the cell's converged structures at that charge. The level is the Fermi level at which the lowest forms that were found at the two charges tie, wherever they lie in the cell. It's counted from that edge, so one in the gap is negative. Lengths, charges and harmonic wavenumbers are r²SCAN's. In, Ga and Zn count as bonded to O within 2.65, 2.35 and 2.5 Å, and to H within 2.45, 2.2 and 2.25. A bond to O is broken or made if it passes that by 0.15 Å on both sides.", "film's_making": "The film is modelled by 7 cubic, periodic and stoichiometric cells of 168 atoms, with no surface and no hydrogen of their own. A learned potential cooled each from a melt, at 10 K/ps from 1,900 to 700 K, at no pressure. 1 more of this film's cells was dropped for beginning to crystallise. r²SCAN relaxed the cells to zero pressure, though a cube keeps a shear stress of about 1 GPa, and aged them: it put a vacancy (neutral, and +2) or a proton at each O, or a hydride beside each metal atom, relaxed, undid that and relaxed again, and kept any form that was over 0.04 eV lower with no O–O or metal–metal bond. A wider search can still find lower ones. A sputtered or ALD film isn't made so, and its structure may differ.", "known_errors": "In six cells of different compositions, r²SCAN's search for the proton went on with more starts at every O and about 70% more hops, which lowered the lowest site in one, by 0.06 eV. An anneal by a learned potential, of 32 ps at up to 900 K, then led to a deeper site in two, by 0.12 and 0.18 eV (9 and 15% of the long-range barrier), or in all six, by up to 0.5, if changes that span the cell count. None of those cells was of lowered density. Some of a site's depth in a hybrid may be a gain of the film's that r²SCAN lacks. The remaining tests were of defects at single sites in such films. Forms in five compositions were relaxed again in cells eight times as large, in r²SCAN at the lower cutoff and with no new search. Some bare vacancies then gave their electrons to the band, and fell by 0.4 to 1.5 eV (30% of r²SCAN's gap or more), so the small cell can hold forms that a film wouldn't. They were all three neutral ones whose filled level lay within 0.3 eV of the conduction edge, three of 13 from there to 0.7, and seven of nine at +1 within 0.6, but none of 13 deeper forms. With electrons kept at the defect, 39 levels moved by 0.05 eV (root mean square; 4% of that gap), and 81 formation energies by 0.06, but 20 others, in which more than five atoms move over 0.5 Å, by 0.18 (15%). At the same structures, 16 r²SCAN levels differed in VASP by 0.04 eV, and 40 formation energies by 0.07 (root mean squares; 3 and 5% of the gap). From each method's conduction edge, 29 levels lay on average 0.57 eV higher in r²SCAN than in the RPA with G₀W₀'s edge, and 0.40 higher in HSE06 (19 and 14% of G₀W₀'s gap). DD-PBE0's and HISS's differed from the RPA's by 2 and 5% of it (root mean squares), though their gaps are 17% wider. Those tests were made before the hydroxyl was searched at −1. With about twice the starts its energy stayed within 0.05 eV at 17 of 24 sites, fell at six, by up to 0.3 eV (about 25% of r²SCAN's gap), and rose at one, by 0.4. A site then also starts from the whole cell's other minima, which lowered about one in eight, by a median of 0.3 eV and up to 1.2. Others may be missed by as much. In cells eight times as large, 20 forms with two electrons trapped beside one H were relaxed again too. Five of the nine whose filled level lay over r²SCAN's conduction edge or within 0.3 eV of it gave them to the band, but none of 11 deeper ones. With their electrons kept, their levels moved by 0.05 eV (root mean square; 3% of r²SCAN's gap). With the hydroxyl, 13 r²SCAN levels differed in VASP by 0.02 eV (2% of the gap), and 11 lay on average 0.57 eV over the RPA's, HSE06's 0.36 over, DD-PBE0's 0.04 under and HISS's 0.06 over (19, 12, 1 and 2% of G₀W₀'s gap). The correction for images puts its whole charge at the H, which by a model of two point charges lowers its level by about 0.02 eV.", "lab_check": "We found no measured thermodynamic level or formation energy of this defect in an amorphous film, so those and their trends with composition are unchecked. r²SCAN and HSE06 make H a shallow donor in crystalline ZnO, In₂O₃ and β-Ga₂O₃, as H or muonium is observed to be, while DD-PBE0 and HISS put its (+1/−1) level 0.3 eV under β-Ga₂O₃'s conduction edge. In dense amorphous InGaZnO₄ each method makes the lowest H⁺ stabler than the lowest H⁻ up to the conduction edge, in all eight cells, and in HSE06 no neutral atom was stable at any of 58 sites, as measured carriers and muons imply. A hydroxyl beside two trapped electrons, which was searched after that check, is stabler than the cell's lowest H⁺ at the edge in one of them in DD-PBE0 and HISS, and in none in r²SCAN or HSE06. With no bar set, H⁻'s filled level there (at the 50 or so sites where it stood out from the valence band) was on average 27% shallower in HSE06 than a measured state that grows with H but may be OH's, and 3 to 6% deeper in HISS and DD-PBE0. Five of hydrogen's harmonic wavenumbers in crystalline ZnO and In₂O₃ were 5.3% from measured ones in r²SCAN (root mean square, with the stretches' anharmonicity taken out), which just misses our bar of 5%. HSE06's gap of amorphous InGaZnO₄ is 21% under measured ones, and DD-PBE0's and HISS's are 8 to 9% over.", "cell": {"name": "cell 5", "atoms": "In36 Ga12 Zn24 O96", "side_Å": 13.01, "film's_density_g/cm³": 6.19, "defects_per_cm³": "5e+20"}, "table_in_r²SCAN": {"columns": "the O and its metals; and at its lowest minimum, H's distances to that O and to the next in Å, the furthest move of an atom of the film in Å, and the energy. Energies are in eV, over the table's lowest.", "rows": ["72 In3Zn 0.987 1.97 0.8 1.19", "73 InGa2 0.980 2.03 0.6 1.43", "74 In2Zn2 0.971 2.04 0.4 0.95", "75 In3Zn 0.987 1.66 0.4 1.00", "76 In2Zn 1.010 1.63 0.4 0.25", "77 In3Zn 0.982 1.84 0.6 0.78", "78 In2Zn2 0.996 1.61 1.0 0.62", "79 InZn3 0.977 2.05 0.4 0.31", "80 InGaZn2 1.027 1.50 0.4 0.73", "81 In2Zn2 0.969 2.49 1.4 0.00", "82 In3 0.977 2.04 0.8 0.04", "83 In3Zn 0.999 1.70 0.4 0.86", "84 In3Zn 0.994 1.75 0.9 0.52", "85 InGaZn2 0.976 2.31 0.9 0.47", "86 In4 0.978 2.08 0.5 1.35", "87 InZn3 0.997 1.86 0.7 1.06", "88 In3 0.983 1.86 0.4 0.64", "89 GaZn2 1.006 1.73 0.9 0.45", "90 InZn2 0.989 1.90 0.5 0.88", "91 In2GaZn 0.977 1.83 0.9 0.95", "92 In2Ga 0.994 1.78 0.5 1.24", "93 In2Zn 1.024 1.59 0.9 0.45", "94 In3Zn 1.006 1.68 0.5 0.80", "95 In2Zn2 0.981 1.90 0.9 1.15", "96 In3Ga 0.978 2.17 1.1 1.33", "97 In2GaZn 0.988 1.70 0.7 0.63", "98 InGaZn 0.967 2.55 0.7 0.60", "99 In3 0.982 2.17 0.4 0.62", "100 GaZn3 1.011 1.59 0.4 0.70", "101 InZn3 0.975 2.07 0.9 0.30", "102 InZn2 0.987 1.93 0.9 0.33", "103 In2Zn2 0.972 2.43 0.9 0.79", "104 InGaZn 0.988 1.78 0.6 0.54", "105 InGaZn2 0.984 1.80 0.8 0.24", "106 In2Ga 0.997 1.84 0.7 0.70", "107 In2Ga 1.025 1.53 0.5 0.12", "108 In2Zn2 1.019 1.56 1.0 0.82", "109 In2Ga 1.008 1.69 0.7 0.66", "110 InGaZn 1.012 1.66 1.0 0.30", "111 In2Zn 0.985 1.83 1.2 0.68", "112 Ga2Zn2 0.969 2.51 0.8 1.01", "113 In3Zn 0.976 2.06 0.8 0.16", "114 InGaZn 0.980 2.01 0.5 0.76", "115 In3 1.003 1.72 0.5 0.72", "116 In3 0.979 2.06 0.2 0.62", "117 GaZn3 0.973 2.42 1.3 1.53", "118 In2Zn 1.025 1.55 0.9 0.02", "119 InGaZn 1.015 1.65 0.9 0.39", "120 In2Ga 0.990 1.86 0.7 1.11", "121 In2Zn 1.001 1.66 0.8 0.61", "122 InGaZn 0.990 1.80 0.6 0.71", "123 In3Ga 0.966 2.53 1.2 0.53", "124 InGaZn 1.028 1.46 0.5 0.00", "125 In2GaZn 1.010 1.62 0.8 0.90", "126 In3Zn 0.983 1.83 0.8 0.75", "127 In3 0.973 2.13 0.8 0.42", "128 In2Zn2 0.994 1.87 1.0 0.66", "129 In2Zn 0.991 1.74 0.9 0.18", "130 InGaZn 1.056 1.46 0.7 0.56", "131 In3Zn 0.967 2.42 0.4 0.99", "132 In4 0.991 1.80 1.2 0.92", "133 InGaZn 0.998 1.85 0.7 0.31", "134 In3Zn 1.017 1.52 0.7 0.58", "135 In2GaZn 1.032 1.48 0.9 0.41", "136 In2Ga2 0.974 2.00 0.5 1.33", "137 In2Zn2 0.972 2.32 0.8 1.22", "138 InGaZn 0.991 1.91 0.5 0.73", "139 In2Ga 1.017 1.60 0.5 0.67", "140 In2Ga 0.976 2.26 0.3 0.86", "141 In3Zn 0.973 2.59 0.4 0.89", "142 InGaZn 1.004 1.68 0.8 0.35", "143 In3 0.991 1.77 1.0 0.38", "144 In2Zn 0.986 1.95 0.5 0.60", "145 In3Ga 0.991 1.73 0.6 0.64", "147 In2GaZn 1.001 1.65 0.7 0.71", "148 InGaZn2 0.999 1.61 1.3 0.46", "149 InGaZn 0.974 2.33 0.3 0.04", "150 InZn2 0.979 2.13 0.8 0.47", "151 In2Zn2 1.010 1.66 0.7 0.74", "152 In4 1.017 1.65 0.6 1.22", "153 InGaZn 1.052 1.51 0.5 0.90", "154 In2GaZn 1.014 1.57 0.5 0.65", "155 In2Ga 0.972 2.45 0.3 0.92", "156 In3 0.997 1.60 0.9 0.07", "157 In3Ga 0.974 2.48 0.9 1.67", "158 InGaZn2 0.978 2.06 1.1 1.10", "159 In2Ga 0.994 2.00 0.4 0.56", "160 In2Zn2 1.000 1.70 0.5 0.17", "161 In2Zn2 1.010 1.65 0.7 1.06", "162 In3Zn 0.973 2.29 0.4 0.94", "163 In2GaZn 0.981 1.96 0.6 0.68", "164 In2Ga 0.974 2.23 0.8 1.33", "165 InGaZn2 0.990 1.83 0.5 1.09", "166 InZn2 1.028 1.56 0.8 0.46", "167 In2Ga 0.980 1.95 0.5 0.77"], "mean_eV": 0.7, "standard_deviation_eV": 0.36, "mean_by_metals_eV": {"In2Zn": "0.40 at 7 sites", "In3": "0.44 at 8 sites", "InGaZn": "0.48 at 13 sites", "InZn2": "0.53 at 4 sites", "InZn3": "0.56 at 3 sites", "InGaZn2": "0.68 at 6 sites", "In2GaZn": "0.70 at 7 sites", "In2Zn2": "0.74 at 11 sites", "In3Zn": "0.79 at 12 sites", "In2Ga": "0.81 at 11 sites", "In3Ga": "1.04 at 4 sites", "In4": "1.16 at 3 sites"}}, "O_on_which_no_minimum_was_kept": {"In3Zn": 1}, "cell's_gap_eV": {"r²SCAN": 1.22, "HSE06": 2.31, "DD-PBE0": 3.1, "HISS": 3.22, "HSE06, relaxed": 2.38}, "lowest_at_charge_+1": [{"site": "O 124 (InGaZn)", "its_metals_in_the_perfect_film_(and_how_many_O_each_has)": "Ga at 1.84 Å (4 O), Zn at 1.99 Å (4 O), In at 2.06 Å (5 O)", "hydrogen_is": "a hydroxyl", "hydrogen": [{"nearest_O_Å": 1.027, "next_O_Å": 1.46, "between_those_O_Å": 2.48, "nearest_O's_metals": "Ga at 1.93 Å (4 O), In at 2.14 Å (6 O)", "Bader_charge_e": 0.64}], "H's_wavenumbers_cm⁻¹": [2505, 1299, 1155], "film's_change": {"furthest_move": "O by 0.49 Å", "bonds_broken": "1 In–O and 1 Zn–O", "bonds_made": "2 Zn–O"}, "atoms_within_3.5_Å_xyz": "H 0.00 0.00 0.00; O 0.45 0.37 -0.84; O -0.74 -0.61 1.10; Ga -0.82 1.10 -2.11; In 1.85 -1.17 -1.29; Zn 0.56 2.50 0.54; In -2.39 -1.06 0.00; O -2.37 0.60 -1.23; O 1.31 -2.36 0.46; O 1.10 1.46 2.12; Ga -0.12 -2.27 1.85; In -1.05 0.54 2.85; O -1.10 3.10 -0.23; Zn 2.93 1.09 1.16; O 3.46 -0.34 -0.19; O 0.38 -2.53 -2.36", "formation_energy_eV": {"r²SCAN": -1.32, "HSE06": -1.11, "DD-PBE0": -0.77, "HISS": -0.7, "HSE06, relaxed": -1.11}, "notes": ["Converging it again in HSE06 moved an atom by 0.5 Å, to the same structure as another site, so the two count once in relaxed HSE06."]}, {"site": "O 124 (InGaZn)", "its_metals_in_the_perfect_film_(and_how_many_O_each_has)": "Ga at 1.84 Å (4 O), Zn at 1.99 Å (4 O), In at 2.06 Å (5 O)", "hydrogen_is": "a hydroxyl", "hydrogen": [{"nearest_O_Å": 1.018, "next_O_Å": 1.5, "between_those_O_Å": 2.51, "nearest_O's_metals": "Ga at 1.93 Å (4 O), In at 2.16 Å (6 O), Zn at 2.48 Å (5 O)", "Bader_charge_e": 0.63}], "H's_wavenumbers_cm⁻¹": [2656, 1272, 1133], "film's_change": {"furthest_move": "O by 0.49 Å", "bonds_broken": "1 Zn–O", "bonds_made": "1 Zn–O"}, "atoms_within_3.5_Å_xyz": "H 0.00 0.00 0.00; O 0.44 0.40 -0.82; O -0.77 -0.63 1.11; Ga -0.81 1.12 -2.11; In 1.88 -1.13 -1.31; Zn 0.56 2.48 0.53; In -2.40 -1.01 -0.05; O 1.29 -2.30 0.36; O -2.37 0.65 -1.24; O 1.11 1.45 2.12; Ga -0.08 -2.24 1.86; In -1.08 0.53 2.86; O -1.10 3.10 -0.22; Zn 2.93 1.09 1.15; O 3.47 -0.24 -0.24", "formation_energy_eV": {"r²SCAN": -1.32, "HSE06": -1.14, "DD-PBE0": -0.8, "HISS": -0.79, "HSE06, relaxed": -1.11}}, {"site": "O 81 (In2Zn2)", "its_metals_in_the_perfect_film_(and_how_many_O_each_has)": "Zn at 1.94 Å (4 O), In at 2.10 Å (4 O), Zn at 2.12 Å (4 O), In at 2.16 Å (6 O)", "hydrogen_is": "a hydroxyl", "hydrogen": [{"nearest_O_Å": 0.969, "next_O_Å": 2.49, "between_those_O_Å": 2.9, "nearest_O's_metals": "Zn at 1.99 Å (4 O), In at 2.21 Å (6 O), In at 2.48 Å (5 O)", "Bader_charge_e": 0.57}], "H's_wavenumbers_cm⁻¹": [3687, 897, 684], "film's_change": {"furthest_move": "Zn by 1.37 Å", "move_over_0.5_Å": "2 Zn, 1 In and 3 O", "bonds_broken": "1 In–O and 2 Zn–O", "bonds_made": "2 In–O and 3 Zn–O"}, "atoms_within_3.5_Å_xyz": "H 0.00 0.00 0.00; O -0.38 -0.71 -0.54; Zn -1.81 -1.53 0.59; O 2.38 -0.64 0.35; O -0.08 2.08 -1.54; In 1.33 -2.03 -1.00; O 0.53 1.68 1.98; Zn 1.83 0.25 1.92; In -0.04 0.44 -2.71; O -1.54 -0.78 2.35; O 1.73 -0.46 -2.39; In 3.02 0.84 -0.91; Zn -0.76 0.96 3.10; Zn -1.43 2.98 -0.58", "formation_energy_eV": {"r²SCAN": -1.32, "HSE06": -1.1, "DD-PBE0": -0.78, "HISS": -0.83, "HSE06, relaxed": -1.07}}], "lowest_H⁻_at_charge_−1,_from_165_starts": [{"hydrogen_is": "H on metal", "hydrogen": [{"nearest_O_Å": 2.64, "its_metals": "Ga at 1.58 Å (3 O), In at 2.23 Å (5 O)", "Bader_charge_e": -0.43}], "H's_wavenumbers_cm⁻¹": [1837, 756, 564], "film's_change": {"furthest_move": "O by 1.26 Å", "move_over_0.5_Å": "3 O", "bonds_broken": "1 In–O and 1 Ga–O", "bonds_made": "4 In–O"}, "atoms_within_3.5_Å_xyz": "H 0.00 0.00 0.00; Ga 0.21 -1.56 -0.10; In -0.22 1.75 -1.37; O -0.13 -1.72 -2.00; O -2.16 1.48 -0.36; O 1.23 2.38 -0.06; O 0.88 -0.99 2.40; O -1.03 -2.69 0.70; O 1.85 -2.34 0.11; O 1.54 1.01 -2.47; Zn -3.16 -0.24 0.17; Zn -0.95 -1.75 2.64; Zn 1.47 -0.90 -2.86; In 2.96 1.44 -0.93; O -1.55 1.00 -2.94", "formation_energy_eV": {"r²SCAN": 1.0, "HSE06": 0.95, "DD-PBE0": 0.6, "HISS": 0.61, "HSE06, relaxed": 0.93}}, {"hydrogen_is": "H on metal", "hydrogen": [{"nearest_O_Å": 2.502, "its_metals": "Zn at 1.66 Å (4 O), In at 1.98 Å (4 O)", "Bader_charge_e": -0.42}], "H's_wavenumbers_cm⁻¹": [1401, 1112, 484], "film's_change": {"furthest_move": "O by 1.56 Å", "move_over_0.5_Å": "3 O", "bonds_broken": "1 In–O", "bonds_made": "2 In–O and 2 Zn–O"}, "atoms_within_3.5_Å_xyz": "H 0.00 0.00 0.00; Zn -1.12 1.15 -0.41; In 0.11 -1.24 -1.54; O -0.35 0.60 -2.40; O 0.13 -2.60 0.16; O 0.88 -0.17 2.46; O -1.13 2.04 1.55; Ga 0.51 1.66 2.31; Zn 1.36 -1.91 1.71; O -3.01 0.40 -0.66; Zn 1.39 1.54 -2.47; O 2.05 2.17 1.47; O 2.82 0.38 -2.00; O -1.61 2.86 -1.18", "formation_energy_eV": {"r²SCAN": 1.01, "HSE06": 1.06, "DD-PBE0": 0.72, "HISS": 0.92, "HSE06, relaxed": 1.02}}], "level_(+1/−1)_with_H⁻_alone_at_−1,_from_the_conduction_edge_eV": {"r²SCAN": 1.16, "HSE06": 1.05, "DD-PBE0": 0.7, "HISS": 0.72, "HSE06, relaxed": 1.02}, "methods_agree_on_its_sign": true, "lowest_hydroxyls_beside_two_trapped_electrons_at_charge_−1,_from_396_starts": [{"hydrogen_is": "a hydroxyl", "hydrogen": [{"nearest_O_Å": 0.983, "next_O_Å": 1.75, "between_those_O_Å": 2.72, "nearest_O's_metals": "Zn at 2.00 Å (4 O), In at 2.15 Å (6 O), In at 2.46 Å (5 O)", "Bader_charge_e": 0.6}], "trapped_electrons": {"of_the_highest_filled_level": "In with 3 O has 33% (and gains 0.84 e)"}, "H's_wavenumbers_cm⁻¹": [3308, 1038, 811], "film's_change": {"furthest_move": "O by 1.26 Å", "move_over_0.5_Å": "3 O", "bonds_broken": "2 In–O", "bonds_made": "3 In–O and 1 Zn–O"}, "atoms_within_3.5_Å_xyz": "H 0.00 0.00 0.00; O 0.58 0.74 0.29; O -0.74 -1.54 -0.37; Zn -0.07 1.12 2.14; In -0.38 -0.89 -2.37; Zn 1.00 -2.34 0.35; In 1.33 2.17 -1.13; In -2.56 1.41 0.01; O 1.08 0.64 -2.70; O -2.06 0.61 -2.11; In 2.84 0.19 1.09; O 2.75 -1.49 -0.12; O 1.61 0.36 2.72; O 0.60 -2.36 2.28; Ga -2.39 -2.48 -0.28", "formation_energy_eV": {"r²SCAN": 0.51, "HSE06": 0.48, "DD-PBE0": 0.17, "HISS": 0.48, "HSE06, relaxed": 0.45}, "notes": ["Here, in r²SCAN and HSE06, the highest filled level lies over the conduction edge or within 0.3 eV of it, so in a larger cell the band may take its electrons."]}, {"hydrogen_is": "a hydroxyl", "hydrogen": [{"nearest_O_Å": 0.971, "next_O_Å": 2.06, "between_those_O_Å": 3.0, "nearest_O's_metals": "Zn at 2.16 Å (5 O), In at 2.26 Å (6 O)", "Bader_charge_e": 0.54}], "trapped_electrons": {"of_the_highest_filled_level": "In with 4 O has 21% (and gains 0.67 e), Zn with 3 O has 13% (and gains 0.24 e)", "closest_of_those_metals": "In–Zn at 2.73 Å, against 3.14 in the perfect film"}, "H's_wavenumbers_cm⁻¹": [3570, 898, 737], "film's_change": {"furthest_move": "O by 1.24 Å", "move_over_0.5_Å": "1 O", "bonds_broken": "2 In–O and 1 Zn–O", "bonds_made": "1 In–O and 1 Zn–O"}, "atoms_within_3.5_Å_xyz": "H 0.00 0.00 0.00; O -0.09 -0.91 -0.34; O 0.17 1.62 1.27; Zn -2.06 0.94 0.06; In 1.67 -1.84 0.72; In -0.43 1.68 -2.00; Zn -1.45 -2.06 0.86; O -2.05 -0.34 1.68; O 2.77 -0.14 0.15; In 2.13 1.81 0.36; In -0.31 0.33 2.86; O 0.98 -1.21 2.63; O 1.36 0.71 -2.76; Zn 1.43 -1.20 -2.62; O 0.89 3.15 -0.84; O 0.10 -3.31 0.86; In -2.06 -1.46 -2.32", "formation_energy_eV": {"r²SCAN": 0.87, "HSE06": 0.72, "DD-PBE0": 0.39, "HISS": 0.56, "HSE06, relaxed": 0.65}, "notes": ["Here, in r²SCAN and HSE06, the highest filled level lies over the conduction edge or within 0.3 eV of it, so in a larger cell the band may take its electrons."]}, {"hydrogen_is": "a hydroxyl", "hydrogen": [{"nearest_O_Å": 0.987, "next_O_Å": 1.81, "between_those_O_Å": 2.8, "nearest_O's_metals": "Ga at 2.04 Å (5 O), Zn at 2.08 Å (4 O), In at 2.33 Å (4 O)", "Bader_charge_e": 0.6}], "trapped_electrons": {"of_the_highest_filled_level": "In with 4 O has 19% (and gains 0.68 e), Ga with 4 O has 8% (and gains 0.25 e)", "closest_of_those_metals": "In–Ga at 2.79 Å, against 3.23 in the perfect film"}, "H's_wavenumbers_cm⁻¹": [3286, 1115, 969], "film's_change": {"furthest_move": "O by 3.50 Å", "move_over_0.5_Å": "2 O and 1 Zn", "bonds_broken": "2 In–O, 1 Ga–O and 2 Zn–O", "bonds_made": "2 Ga–O and 2 Zn–O"}, "atoms_within_3.5_Å_xyz": "H 0.00 0.00 0.00; O 0.43 -0.59 0.66; O -0.92 0.98 -1.22; Zn -1.13 -1.72 1.45; Zn 0.76 0.90 -2.25; Ga 2.02 -1.55 -0.18; O 0.98 2.24 0.87; O 1.65 -0.85 -1.93; In -2.51 -0.42 -1.17; In 1.51 0.75 2.23; O -1.19 -2.17 -1.31; In -0.90 2.69 0.13; O -2.96 -1.09 0.77; O -0.31 0.71 3.27; O 2.24 -2.12 1.60; O 2.50 1.78 -1.67", "formation_energy_eV": {"r²SCAN": 0.85, "HSE06": 0.74, "DD-PBE0": 0.42, "HISS": 0.67, "HSE06, relaxed": 0.7}, "notes": ["Here, in r²SCAN, the highest filled level lies over the conduction edge or within 0.3 eV of it, so in a larger cell the band may take its electrons.", "The film doesn't go back once this form is undone, but in r²SCAN stays 0.46 eV over where it began, which could hide a gain of its own."]}], "that_level_with_the_lower_of_H⁻_and_a_hydroxyl_beside_two_trapped_electrons_eV": {"r²SCAN": 0.92, "HSE06": 0.81, "DD-PBE0": 0.49, "HISS": 0.65, "HSE06, relaxed": 0.78}, "methods_agree_on_that_one's_sign": true, "note_on_it": "In r²SCAN and HSE06 it rests on a shallow trap, whose electrons the band may take in a larger cell.", "notes": ["The defect was undone at 69 minima of charge +1, and the film gained under 0.05 eV at each."], "run_times": ["rough r²SCAN relaxations of a search, in our DFT code, 180 runs (168 to 169 atoms): 111 to 3,860 s each on 4 vCPUs (AMD EPYC, Intel Xeon).", "r²SCAN single points at the search's sites, with the search for lower states, in our DFT code, 4 runs (169 atoms): 86 to 112 s each on one H200.", "r²SCAN single points at the search's sites, with the search for lower states, in our DFT code (169 atoms): 10 s on one H100.", "r²SCAN relaxation and single point, in our DFT code, 9 runs (169 atoms): 14 to 19 s each on one H200.", "single points in HSE06, DD-PBE0, HISS, with the search for lower states, in our DFT code, 21 runs (168 to 169 atoms): 38 to 64 s each on one H200.", "HSE06 relaxation and single point, in our DFT code, 10 runs (168 to 169 atoms): 21 to 31 s each on one H200.", "r²SCAN relaxation and single point, in our DFT code, 9 runs (168 to 169 atoms): 148 to 568 s each on 8 vCPUs (AMD EPYC, Intel Xeon).", "rough r²SCAN relaxations of a search, in our DFT code (168 atoms): 72 s on 8 vCPUs (AMD EPYC).", "single points in r²SCAN, HSE06, DD-PBE0, HISS, with the search for lower states, in our DFT code (168 atoms): 123 s on one H200.", "single points in HSE06, with the search for lower states, in our DFT code (168 atoms): 37 s on one H200.", "the whole cell's rough r²SCAN force constants, by finite differences, in our DFT code, 18 runs (169 atoms): 124 to 227 s each on one H200.", "r²SCAN saddle search and single point, in our DFT code, 11 runs (169 atoms): 13 to 24 s each on one H200.", "HSE06 saddle search and single point, in our DFT code, 11 runs (169 atoms): 28 to 44 s each on one H200.", "the molecule H₂ in each method, in our DFT code (2 atoms): 46 s on one H200.", "single points in HSE06, DD-PBE0, HISS, with the search for lower states, in our DFT code, 10 runs (169 atoms): 44 to 68 s each on one H100.", "HSE06 relaxation and single point, in our DFT code, 5 runs (169 atoms): 26 to 35 s each on one H100.", "the whole cell's rough r²SCAN force constants, by finite differences, in our DFT code, 6 runs (169 atoms): 129 to 161 s each on one H100.", "r²SCAN saddle search and single point, in our DFT code, 5 runs (169 atoms): 212 to 532 s each on 8 vCPUs (AMD EPYC, Intel Xeon).", "HSE06 saddle search and single point, in our DFT code, 5 runs (169 atoms): 32 to 38 s each on one H100.", "r²SCAN force constants by finite differences, in our DFT code, 9 runs (169 atoms): 13 to 20 s each on one H200.", "r²SCAN force constants by finite differences, in our DFT code, 4 runs (169 atoms): 313 to 837 s each on 8 vCPUs (AMD EPYC, Intel Xeon)."]}